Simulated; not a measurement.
{"formula": "SrCaGa2", "space_group": "Amm2", "property": "relaxed structure and formation energy", "method": {"name": "r²SCAN", "program": "dft", "known_error": "On alloys and other crystals with few anions or none in our tests, it missed measured formation enthalpies by 0.05 eV per atom and volumes by 1.5% on average. Its competing phases and elements may have used any of our builds. Put on one zero, their energies agreed within 0.13 meV per atom in nine of ten, but about one magnetic run in fifty ended in another state."}, "notes": ["A learned potential took the relaxation's first steps, and DFT finished it. No distortion of lower symmetry was looked for, except any that an order of spins or orbitals brings, so the crystal may be unstable against one.", "The hull is built from a list of measured and predicted phases of these elements, in the same method. Most of those were relaxed by a learned potential and then loosely by DFT, which in a few left the potential's cell as it was.", "The states at the Fermi level are averaged over about 0.1 eV.", "A label such as Ga1 counts that element's sites, in the structure's order.", "The formation energy is relative to fcc Sr (ferromagnetic in r²SCAN, unlike the real metal; the moments lower that metal by about 8 meV per Sr atom), fcc Ca and α-Ga."], "values": {"formation_energy_eV_per_atom": -0.495, "energy_above_hull_meV_per_atom": 24, "cohesive_energy_eV_per_atom": 2.88, "band_gap_eV": 0.0, "states_at_fermi_level_per_eV_per_atom": 0.62, "unenhanced_sommerfeld_coefficient_mJ_per_K2_per_mol_of_atoms": 1.47, "density_g_per_cm3": 3.83, "volume_Å3_per_atom": 28.95, "magnetic_order": "none", "dimensions_of_bonding": 3, "is_polar": true, "nearest_neighbours_Å": {"Ga–Ga": 2.57, "Ca–Ga": 3.2, "Sr–Ga": 3.33}, "neighbours": {"Sr": "7 Ga (4 at 3.33, 2 at 3.35 and 1 at 3.38 Å) and 6 Ca (2 at 3.93 and 4 at 4.05 Å)", "Ca": "7 Ga (2 at 3.20, 4 at 3.27 and 1 at 3.59 Å) and 6 Sr (2 at 3.93 and 4 at 4.05 Å)", "Ga1": "2 Ga at 2.57 Å (115° apart), 4 Ca at 3.27 Å and 3 Sr (2 at 3.35 and 1 at 3.38 Å)", "Ga2": "2 Ga at 2.57 Å (115° apart), 3 Ca (2 at 3.20 and 1 at 3.59 Å) and 4 Sr at 3.33 Å"}, "lowest_mixture_of_other_formulas": [{"formula": "Ca8Ga7", "space_group": "P2_13", "share_of_atoms": 0.469, "formation_energy_eV_per_atom": -0.519, "structure_is_by_analogy": true}, {"formula": "Sr8Ga7", "space_group": "P2_13", "share_of_atoms": 0.365, "formation_energy_eV_per_atom": -0.481, "structure_is_from": "the Materials Project"}, {"formula": "SrGa2", "space_group": "P6/mmm", "share_of_atoms": 0.167, "formation_energy_eV_per_atom": -0.602, "structure_is_from": "the Materials Project"}], "energy_above_that_mixture_meV_per_atom": 24}, "structure": {"cell": {"a": 4.332, "b": 4.6, "c": 11.621}, "sites": [["Sr", "2a", 0, 0, 0], ["Ca", "2b", 0.5, 0, 0.282], ["Ga", "2a", 0, 0, 0.7093], ["Ga", "2b", 0.5, 0, 0.5905]], "relaxed_in": "r²SCAN", "before_relaxation": {"source": "a calculated one from the Alexandria database", "space_group": "Amm2", "cell": {"a": 4.451, "b": 4.326, "c": 12.024}, "sites": [["Sr", "2a", 0, 0, 0], ["Ca", "2b", 0.5, 0, 0.2879], ["Ga", "2a", 0, 0, 0.7167], ["Ga", "2b", 0.5, 0, 0.591]]}}, "notes_on_the_results": {"notes": ["Learned potentials relaxed some other structures of this formula and put them higher, and DFT didn't calculate them. The nearest is in space group Fm-3m, and is estimated to lie about 80 meV per atom higher.", "The relaxed crystal is itself among the listed phases, one from Alexandria.", "No moments survive from a start with parallel spins."]}, "run_times": {"relaxation_and_ground_state": ["The learned potential PET-MAD, first guess at the structure, which DFT may not use (4 atoms): 11 s on 4 vCPUs (AMD EPYC).", "r²SCAN single point, 3 runs (4 atoms): from 4 s (256 k-points, light settings) to 11 s (256 k-points, spin-polarised, light settings) on 4 vCPUs, summing to 25 s.", "r²SCAN relaxation (4 atoms, 320 k-points, 5 steps): 10 s on 4 vCPUs (AMD EPYC).", "r²SCAN relaxation (4 atoms, 1,760 k-points, 6 steps): 20 s on 16 vCPUs (Intel Xeon).", "r²SCAN single point with band energies (4 atoms, 420 k-points, bands at 304 k-points): 12 s on 4 vCPUs (AMD EPYC).", "Together these used 9.2 vCPU-minutes."]}}